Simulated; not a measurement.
{"formula": "ScAu8Al2", "space_group": "C2/m", "property": "electric field gradients and quadrupole couplings", "method": {"name": "r²SCAN", "program": "dft", "known_error": "These runs use's own PAW data, which differ from the ground state's."}, "notes": ["The gradients are for atoms at rest. Vzz is the tensor's principal value of largest size. A coupling is the size of eQVzz/h, for the isotope's tabulated quadrupole moment Q (Stone, IAEA, INDC(NDS)-0833, 2021). A site's number counts its element's sites in the structure's order.", "Spin–orbit coupling is left out, which can move the gradients at and beside Au. In our tests it moved some heavy elements' by next to nothing, and Bi's in Bi₂Se₃ by over half."], "caution": "Some of these results are doubtful; see the notes after them.", "structure": {"cell": {"a": 14.519, "b": 4.118, "c": 6.608, "beta": 107.84}, "sites": [["Sc", "2a", 0, 0, 0], ["Au", "4i", 0.112, 0, 0.4663], ["Au", "4i", 0.1792, 0, 0.92], ["Au", "4i", 0.355, 0, 0.7938], ["Au", "4i", 0.4578, 0, 0.2726], ["Al", "4i", 0.2784, 0, 0.3406]], "relaxed_in": "r²SCAN", "starting_structure": "a calculated one from the Alexandria database"}, "values": {"sites": {"Sc": {"Vzz_1e21_V_per_m2": 1.13, "asymmetry": 0.39, "isotope": "45Sc", "quadrupole_coupling_size_MHz": 6.01, "highest_NQR_line_MHz": 1.27}, "Au1": {"Vzz_1e21_V_per_m2": 9.52, "asymmetry": 0.84, "Vzz_axis": "at 55° to its shortest bond (to Al)", "isotope": "197Au", "quadrupole_coupling_size_MHz": 126, "highest_NQR_line_MHz": 69.9}, "Au2": {"Vzz_1e21_V_per_m2": 6.3, "asymmetry": 0.67, "Vzz_axis": "along its bonds to Au and Sc", "isotope": "197Au", "quadrupole_coupling_size_MHz": 83.3, "highest_NQR_line_MHz": 44.7}, "Au3": {"Vzz_1e21_V_per_m2": 9.64, "asymmetry": 0.18, "Vzz_axis": "at 53° to its shortest bond (to Al)", "isotope": "197Au", "quadrupole_coupling_size_MHz": 127, "highest_NQR_line_MHz": 64.1}, "Au4": {"Vzz_1e21_V_per_m2": -3.59, "asymmetry": 0.3, "Vzz_axis": "at 42° to its shortest bond (to Al)", "isotope": "197Au", "quadrupole_coupling_size_MHz": 47.5, "highest_NQR_line_MHz": 24.1}, "Al": {"Vzz_1e21_V_per_m2": 1.06, "asymmetry": 0.05, "isotope": "27Al", "quadrupole_coupling_size_MHz": 3.77, "highest_NQR_line_MHz": 1.13}}}, "ground_state": {"method": "r²SCAN", "program": "dft", "energy_above_hull_meV_per_atom": 52, "magnetic_order": "none"}, "notes_on_the_results": {"notes": ["At Au4, a coarser mesh of k-points changes the gradient by 6%.", "By Löwdin's projections in the DFT code, Au1's d orbitals hold 9.66 electrons, and dxy + dx²−y² − (dxz + dyz)/2 − dz² is −0.01, with z along the axis of Vzz; Au2's d orbitals hold 9.67 electrons, and dxy + dx²−y² − (dxz + dyz)/2 − dz² is +0.01, with z along the axis of Vzz; Au3's d orbitals hold 9.66 electrons, and dxy + dx²−y² − (dxz + dyz)/2 − dz² is 0.00, with z along the axis of Vzz. These counts move charge from anions to cations, so they compare only between sites with like neighbours, and to about 0.03 electron. A positive imbalance makes Vzz more positive, but uneven p orbitals, which aren't counted, often outweigh it.", "The gradient at Au1, Au2, Au3 and Au4 is less sure than the known error says. Those of linear gold(I) were 11 to 38% too small, and those of square-planar gold(III) up to 1.9 mm/s off, most of all where the measured one is near zero.", "At Sc and Al, a coarser mesh of k-points may change the gradient by up to a quarter, or by 0.04 × 10²¹ V/m² where it is small.", "Where the asymmetry is near 1, Vzz's sign and axis say little."]}, "run_times": {"this_property": ["r²SCAN single point with electric field gradients (11 atoms, 1,024 k-points): 50 s on 16 vCPUs (Intel Xeon).", "r²SCAN single point with electric field gradients on a coarser k-mesh as a check (11 atoms, 512 k-points): 1.9 min on 4 vCPUs (Intel Xeon).", "r²SCAN single point (11 atoms, 512 k-points): 17 s on 16 vCPUs (AMD EPYC).", "Together these used 26 vCPU-minutes."]}}